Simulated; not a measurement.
{"property": "hyperfine couplings of a paramagnetic defect, as ESR and ENDOR would see them", "host": "silicon", "formula": "Si", "defect": "Bi on a site of Si", "symbol": "Bi_Si", "charge": 0, "spin_S": "1/2", "method": "Every coupling is calculated by DFT, and not measured, in the plane-wave PAW program VASP 6.6.1 (a patched build), with the tensors as in Szász, Hornos, Marsman and Gali (Phys. Rev. B 88, 075202). Each is under its method's name: the screened hybrid HSE06; DD-PBE0, an unscreened hybrid with a share of 1/ε∞ = 0.089 of exact exchange (with ε∞ from HSE06 in our DFT code); the meta-GGA r²SCAN; or the GGA PBEsol. With less exact exchange a trapped carrier tends to spread further. The cell has 216 sites, on r²SCAN's lattice from our DFT code, with the Γ point alone, a cutoff of 400 eV and the PAW files Bi_d and Si_GW. The starting structure and the spin came from an earlier search over sites, shapes and spins, in r²SCAN and HSE06 in our DFT code. HSE06 relaxed it at that spin, aiming at forces under 0.05 eV/Å. Each method was then made self-consistent at that one structure and spin, from HSE06's orbitals. To show the one k-point's error, which is probably smaller in the hybrids, PBEsol was also run on a 2×2×2 Monkhorst–Pack mesh. It leaves out the frozen core's polarisation at Bi and Si. No quadrupole coupling is given for Bi, as the field gradient there depends too much on the PAW file or on spin–orbit coupling. The calculation is scalar-relativistic, with no spin–orbit coupling, and so has no g shift and no orbital term. It has no vibrations either. Nuclear spins, moments and abundances are from EasySpin's table, after Stone (IAEA INDC(NDS)-0658 and 0650).", "lab_check": "For nuclei other than transition-metal guests' own, the method passed its check against 73 measured couplings of 45 centres: HSE06's median error in a coupling's size was 7%, with 65 within 30%. DD-PBE0's was 7%, r²SCAN's 10% and PBEsol's 19%. HSE06's median error in 16 measured quadrupole couplings' sizes was 8%, and 58 of 71 centres had the point group of their source's model. Signs weren't checked, and many of the measured values were read from abstracts or from others' tables. Another 8 measured centres have no finished calculation.", "known_error": "In tests in HSE06 on a few centres, the largest coupling of the atom with the most spin changed by up to 7% in a cell twice as large (5 centres, in SiC, AlN, Si₃N₄ and HfO₂), by up to 3% with a higher cutoff and finer grids (9 centres), and by under 1% when relaxed further (10). In the first two of those tests, weaker couplings changed by up to 11% and 6%. All of those were at the Γ point. For five more centres in smaller cells of InGaZnO₄, In₂O₃ and ZnO, three of them at a mean-value point, the higher cutoff and finer grids changed none by over 4%. In narrower gaps the spin reaches further, and the errors are larger: for Se⁺ in Si, in PBEsol, 512 sites on a mesh changed the nearest Si's coupling by about 20%, and a weaker one by over a factor of two. Each PAW file was tested on a few small radicals or free ions, against all-electron X2C in PySCF in the same functional, with the coupling's operator by our own code. Each isotope below has VASP's error in a for the worst test with s-like spin, and for the worst with pure p or d spin, whose a comes from polarisation alone, where there was such a test. Those errors are percentages of the all-electron HSE06 value, and a positive one lies on the side away from zero. With p or d spin, much of r²SCAN's and PBEsol's difference from HSE06 in a is this error in the core's treatment, so b and the atoms' spins compare the functionals more fairly. The field gradients weren't tested in that way. Quadrupole couplings of B, Zn, Ga, Ge and In may be somewhat off. Searching 61 defects again, with three times the random moves, found a lower state at 7 of their 183 stable charges (4%).", "definitions": "Couplings are for H = S·A·I, with the state's whole spin S, and include the sign of the isotope's magnetic moment. The isotropic part a is the contact term. The axial part b is half of the dipolar principal value of largest size, so an axial tensor has a + 2b along its axis and a − b across it. At g = 2, 28.0 MHz splits a line by 1 mT. Vzz is the electric field gradient's principal value of largest size, and η is |Vxx − Vyy|/|Vzz|. In the methods other than HSE06, b and Vzz are from the principal values whose axes lie nearest to HSE06's. An atom's spin is the net spin, in electrons, of all the space that is nearer to it than to any other atom, so a vacancy's is shared among its neighbours. The parts by angular momentum are those within its PAW sphere, which misses much of a diffuse orbital and can take in some of a neighbour's. Places are in Å from the defect's middle. They and the axes are in the Cartesian frame of the primitive cell below. A small v is a vacancy.", "notes": ["In HSE06 25% of the net spin lies on the half of the cell's atoms that are furthest from the defect and from its main spins, so the cell is too small for this state, and its couplings would be quite different in a real crystal."], "structure_in_HSE06": {"in_words": "One Bi lies on a 4-fold site of Si, with 4 Si at 2.63 Å.", "atoms_as_element_x_y_z_spin": ["Bi 0.00 0.00 0.00 0.01", "Si -1.52 -1.52 1.52 0.05", "Si 1.52 1.52 1.53 0.05", "Si 1.51 -1.53 -1.52 0.05", "Si -1.53 1.51 -1.52 0.05"]}, "spin_on_all_atoms_by_element": {"HSE06": {"Bi": 0.01, "Si": 0.99}, "DD-PBE0": {"Bi": 0.01, "Si": 0.99}, "r²SCAN": {"Bi": 0.0, "Si": 1.0}, "PBEsol": {"Bi": 0.01, "Si": 0.99}, "PBEsol on the mesh": {"Bi": 0.01, "Si": 0.99}}, "isotopes": {"²⁰⁹Bi": {"I": "9/2", "γ/2π_MHz/T": 6.962, "Q_barn": -0.516, "natural_abundance_percent": 100.0, "tests_on_radicals": {"with s-like spin": {"all_electron_a_in_HSE06_MHz": 4787, "VASP's_error_percent": {"HSE06": 11, "r²SCAN": 16, "PBEsol": 15}}, "with pure p spin": {"all_electron_a_in_HSE06_MHz": -1416, "VASP's_error_percent": {"HSE06": 11, "r²SCAN": 11, "PBEsol": 9}}, "VASP's_error_in_b_in_HSE06_percent": 3}}, "²⁹Si": {"I": "1/2", "γ/2π_MHz/T": -8.465, "natural_abundance_percent": 4.6832, "tests_on_radicals": {"with s-like spin": {"all_electron_a_in_HSE06_MHz": -416, "VASP's_error_percent": {"HSE06": 1, "r²SCAN": -5, "PBEsol": 2}}, "with pure p spin": {"all_electron_a_in_HSE06_MHz": -145, "VASP's_error_percent": {"HSE06": 3, "r²SCAN": -15, "PBEsol": 8}}, "VASP's_error_in_b_in_HSE06_percent": -1}}}, "about_the_shells": "No symmetry was imposed on the runs. The approximate point group has those of the crystal's operations that keep the nearby atoms within 0.07 Å (0.2 Å in a flexible network, if its bonds match), and the main spins and their couplings within 15%, in HSE06 or on a mesh if one was run. Spins and tensors are averaged over it, since the supercell and its k-point often have less symmetry than the defect. Where they split like nuclei by more than that, the group found is too low. A shell is the nuclei of one element that lie about as far from the defect's middle and whose principal values match within about 5% of the largest, by symmetry or by chance. Its values are their mean, and its place, neighbours and axis are those of one of them. Only the defect's own atoms, those with the most spin and the most strongly coupled are given, and none that lies nearly as close to the defect's image in the next cell. The values are for one frozen structure, whose spin can be gathered on fewer atoms than ESR finds. A real centre that hops or tunnels between like distortions shows their average, and one on another of the host's sites may differ.", "approximate_point_group": "Td", "shells": [{"nucleus": "²⁰⁹Bi", "count": 1, "role": "the defect's own", "place_Å": "0.00 0.00 0.00", "from_the_nearest_atom_with_the_most_spin_Å": 2.63, "neighbours": "4 Si at 2.63 Å", "spin_on_each_atom": {"HSE06": 0.008, "DD-PBE0": 0.011, "r²SCAN": 0.003, "PBEsol": 0.014, "PBEsol on the mesh": 0.013}, "spin_in_its_sphere_in_HSE06": {"s": 0.027, "p": -0.015, "d": 0.001}, "isotropic_a_MHz": {"HSE06": 3286, "DD-PBE0": 3019, "r²SCAN": 3253, "PBEsol": 2534, "PBEsol on the mesh": 1920}, "axial_b_MHz": {"HSE06": 0.0, "DD-PBE0": 0.0, "r²SCAN": 0.0, "PBEsol": 0.0, "PBEsol on the mesh": 0.0}, "principal_values_in_HSE06_MHz": [3286, 3286, 3286]}, {"nucleus": "²⁹Si", "count": 6, "place_Å": "-0.01 5.45 0.00", "from_the_nearest_atom_with_the_most_spin_Å": 4.48, "neighbours": "4 Si at 2.36 Å", "spin_on_each_atom": {"HSE06": 0.003, "DD-PBE0": 0.003, "r²SCAN": 0.003, "PBEsol": 0.003, "PBEsol on the mesh": 0.004}, "spin_in_its_sphere_in_HSE06": {"s": 0.003}, "isotropic_a_MHz": {"HSE06": -24.8, "DD-PBE0": -24.6, "r²SCAN": -24.4, "PBEsol": -26.1, "PBEsol on the mesh": -18.0}, "axial_b_MHz": {"HSE06": 0.1, "DD-PBE0": 0.09, "r²SCAN": 0.12, "PBEsol": 0.07, "PBEsol on the mesh": 0.05}, "principal_values_in_HSE06_MHz": [-25.0, -24.8, -24.6]}, {"nucleus": "²⁹Si", "count": 12, "place_Å": "5.46 5.46 0.00", "from_the_nearest_atom_with_the_most_spin_Å": 5.78, "neighbours": "4 Si at 2.35 to 2.36 Å", "spin_on_each_atom": {"HSE06": 0.004, "DD-PBE0": 0.004, "r²SCAN": 0.004, "PBEsol": 0.004, "PBEsol on the mesh": 0.005}, "spin_in_its_sphere_in_HSE06": {"s": 0.002}, "isotropic_a_MHz": {"HSE06": -19.7, "DD-PBE0": -19.3, "r²SCAN": -18.7, "PBEsol": -20.3, "PBEsol on the mesh": -15.0}, "axial_b_MHz": {"HSE06": -0.13, "DD-PBE0": -0.13, "r²SCAN": -0.14, "PBEsol": -0.12, "PBEsol on the mesh": -0.13}, "principal_values_in_HSE06_MHz": [-19.9, -19.6, -19.4], "axis_of_b_in_HSE06": "0.63 0.63 -0.44"}, {"nucleus": "²⁹Si", "count": 4, "role": "the one with the most spin in HSE06", "place_Å": "1.51 -1.53 -1.52", "neighbours": "3 Si at 2.33 Å and 1 Bi at 2.63 Å", "spin_on_each_atom": {"HSE06": 0.052, "DD-PBE0": 0.05, "r²SCAN": 0.054, "PBEsol": 0.043, "PBEsol on the mesh": 0.034}, "spin_in_its_sphere_in_HSE06": {"s": 0.001, "p": 0.016, "d": 0.001}, "isotropic_a_MHz": {"HSE06": -4.15, "DD-PBE0": -2.85, "r²SCAN": -8.07, "PBEsol": -2.67, "PBEsol on the mesh": -7.14}, "axial_b_MHz": {"HSE06": -5.24, "DD-PBE0": -5.01, "r²SCAN": -5.78, "PBEsol": -4.23, "PBEsol on the mesh": -3.28}, "principal_values_in_HSE06_MHz": [-14.6, 1.09, 1.09], "axis_of_b_in_HSE06": "0.58 -0.58 -0.58"}, {"nucleus": "²⁹Si", "count": 24, "caution": "Some of these results are doubtful; see the notes after them.", "place_Å": "-2.73 5.44 2.73", "from_the_nearest_atom_with_the_most_spin_Å": 5.91, "neighbours": "4 Si at 2.36 Å", "spin_on_each_atom": {"HSE06": 0.003, "DD-PBE0": 0.003, "r²SCAN": 0.003, "PBEsol": 0.004, "PBEsol on the mesh": 0.004}, "spin_in_its_sphere_in_HSE06": {"s": 0.001}, "isotropic_a_MHz": {"HSE06": -6.79, "DD-PBE0": -6.74, "r²SCAN": -6.64, "PBEsol": -6.62, "PBEsol on the mesh": -2.87}, "axial_b_MHz": {"HSE06": -0.14, "DD-PBE0": -0.12, "r²SCAN": -0.17, "PBEsol": -0.09, "PBEsol on the mesh": -0.06}, "principal_values_in_HSE06_MHz": [-7.06, -6.79, -6.53], "notes_on_the_results": {"caution": ["Between the one k-point and the mesh, PBEsol differs by over a third in this shell's largest hyperfine coupling, so every method is rough there."]}}, {"nucleus": "²⁹Si", "count": 4, "place_Å": "-5.45 -5.45 5.45", "from_the_nearest_atom_with_the_most_spin_Å": 6.8, "neighbours": "4 Si at 2.36 Å", "spin_on_each_atom": {"HSE06": 0.001, "DD-PBE0": 0.002, "r²SCAN": 0.002, "PBEsol": 0.002, "PBEsol on the mesh": 0.003}, "spin_in_its_sphere_in_HSE06": {"s": 0.001}, "isotropic_a_MHz": {"HSE06": -6.46, "DD-PBE0": -6.53, "r²SCAN": -6.03, "PBEsol": -8.14, "PBEsol on the mesh": -7.75}, "axial_b_MHz": {"HSE06": -0.13, "DD-PBE0": -0.12, "r²SCAN": -0.16, "PBEsol": -0.1, "PBEsol on the mesh": -0.01}, "principal_values_in_HSE06_MHz": [-6.71, -6.33, -6.33], "axis_of_b_in_HSE06": "0.58 0.58 -0.58"}, {"nucleus": "²⁹Si", "count": 4, "place_Å": "-4.09 4.08 4.09", "from_the_nearest_atom_with_the_most_spin_Å": 6.67, "neighbours": "4 Si at 2.36 Å", "spin_on_each_atom": {"HSE06": 0.004, "DD-PBE0": 0.004, "r²SCAN": 0.004, "PBEsol": 0.004, "PBEsol on the mesh": 0.004}, "spin_in_its_sphere_in_HSE06": {"s": 0.001}, "isotropic_a_MHz": {"HSE06": -6.39, "DD-PBE0": -6.28, "r²SCAN": -7.27, "PBEsol": -5.64, "PBEsol on the mesh": -5.12}, "axial_b_MHz": {"HSE06": -0.08, "DD-PBE0": -0.09, "r²SCAN": -0.07, "PBEsol": -0.12, "PBEsol on the mesh": -0.09}, "principal_values_in_HSE06_MHz": [-6.55, -6.31, -6.31], "axis_of_b_in_HSE06": "0.58 -0.58 -0.58"}, {"nucleus": "²⁹Si", "count": 12, "place_Å": "-4.10 -1.37 -1.36", "from_the_nearest_atom_with_the_most_spin_Å": 3.86, "neighbours": "4 Si at 2.36 Å", "spin_on_each_atom": {"HSE06": 0.009, "DD-PBE0": 0.009, "r²SCAN": 0.01, "PBEsol": 0.009, "PBEsol on the mesh": 0.008}, "spin_in_its_sphere_in_HSE06": {"p": 0.001, "d": 0.001}, "isotropic_a_MHz": {"HSE06": -0.26, "DD-PBE0": -0.13, "r²SCAN": -0.65, "PBEsol": 0.03, "PBEsol on the mesh": -3.01}, "axial_b_MHz": {"HSE06": -0.58, "DD-PBE0": -0.57, "r²SCAN": -0.69, "PBEsol": -0.52, "PBEsol on the mesh": -0.38}, "principal_values_in_HSE06_MHz": [-1.43, 0.36, 0.3], "axis_of_b_in_HSE06": "0.59 -0.57 -0.57"}], "agreement_between_methods": {"about": "Each is against HSE06. The overlap is 1 − Σ|s − s′|/Σ(|s| + |s′|) over all atoms, and is 1 where their spins are the same. The counts and the mean are over the shells above that have a principal value of 5 MHz or more in HSE06, and the mean is of the changes' sizes, in the principal value whose axis lies nearest to that of HSE06's largest.", "DD-PBE0": {"overlap_of_the_atoms'_spins": 0.99, "shells_with_the_same_sign_of_a": "7 of 7", "same_strongest_shell": true, "mean_change_in_the_largest_principal_value_percent": 4}, "r²SCAN": {"overlap_of_the_atoms'_spins": 0.98, "shells_with_the_same_sign_of_a": "7 of 7", "same_strongest_shell": true, "mean_change_in_the_largest_principal_value_percent": 9}, "PBEsol": {"overlap_of_the_atoms'_spins": 0.96, "shells_with_the_same_sign_of_a": "7 of 7", "same_strongest_shell": true, "mean_change_in_the_largest_principal_value_percent": 13}}, "host_crystal": {"space_group": "Fd-3m", "primitive_cell_Å": ["0.0000 2.7221 -2.7221", "-2.7221 -2.7221 0.0000", "0.0000 2.7221 2.7221"], "supercell_matrix": [[-3, -6, -3], [-3, 0, 3], [-3, 0, -3]], "nearest_image_Å": 16.3}, "run_times": ["a rough start in PBEsol or PBEsol+U, an HSE06 relaxation, and the couplings in HSE06 and then in the three other methods, and in PBEsol on a mesh, in VASP (216 atoms): 9,085 s on 32 vCPUs (Intel Xeon)."]}